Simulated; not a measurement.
{"film": "amorphous In–Ga–Zn oxide (In:Ga:Zn = 1:2:1)", "defect": "one H in an oxygen vacancy", "series": "Single H atoms in oxygen vacancies in amorphous In–Ga–Zn oxide (In:Ga:Zn = 1:2:1), from site to site", "method": "Plane-wave PAW DFT in our DFT code, at the one k-point (¼, ¼, ¼) and at the film's own fixed lattice. r²SCAN found the structures, with the middle of a smooth cutoff at 330 eV in the searches and then at 540 eV. HSE06, DD-PBE0 and HISS are single points at those structures, at 510 eV. DD-PBE0 has 1/ε∞ = 0.287 of exact exchange, by the film's calculated ε∞, and HISS is a double range-separated hybrid. An even number of electrons was relaxed without spin, and then tested for a lower magnetic state in r²SCAN, but in the hybrids only at saddles with a narrow gap. \"HSE06, relaxed\" is no single point, but has each structure converged again in HSE06. At each charge DFT relaxed starting structures about the site, and for a full shell that stayed there a learned potential proposed more. The lowest form at the site was taken, which needn't be the lowest in the cell. Where hops were searched, it then settled, step by step, into any lower minimum that it reaches with its electrons kept, either over less than 0.2 eV or, if that minimum is no hop away, by a way no higher than its lowest hop. Values are for the settled form unless they say otherwise. Only forms with the H on metal were searched, and a hydroxyl beside trapped electrons may lie lower. Further electrons count as the defect's if a metal within 4.2 Å of the H has a good share of them, so their trap may be a new bond beside it. Some starts at −1 moved metals or an O by 1 to 3 Å to make room for one, and how fast such a form arises is unknown. The learned potential followed up only the first round of those starts, and only where that gave a new or lower form. A formation energy has the Fermi level at the conduction edge, counts O from ½O₂ and H from ½H₂ at rest, and has Kumagai and Oba's correction for a charge's images. A level (q/q′) is the Fermi level at which those charges tie. Levels are counted from the same method's conduction edge in the perfect cell, with its atoms at rest, so a negative one is in the gap and a positive one in the band. That edge is at Γ, from a 2×2×2 mesh. Electrons that spread over more than a quarter of the atoms are the band's, and give no value. Atoms' shares and charges, lengths and harmonic wavenumbers are r²SCAN's. A free energy adds the ideal gas and three modes for each atom that comes or goes, and no other change in the film's vibrations or edges. To see whether the glass itself had relaxed, each full shell's form was undone, with any missing O put back in the best of up to 25 holes. A form one hop away wasn't, and may include such a gain. It's the end of one of the lowest few hops, and others may end lower. In, Ga and Zn count as bonded to O within 2.65, 2.35 and 2.5 Å, and to H within 2.45, 2.2 and 2.25. A bond to O is broken or made if it passes that by 0.15 Å on both sides. Coordinates are in Å from the O, the vacant site, the H or the middle of two H.", "film's_making": "The film is modelled by 8 cubic, periodic and stoichiometric cells of 171 atoms, with no surface and no hydrogen of their own. A learned potential cooled each from a melt, at 10 K/ps from 1,900 to 700 K, at no pressure. r²SCAN relaxed the cells to zero pressure, though a cube keeps a shear stress of about 1 GPa, and aged them: it put a vacancy (neutral, and +2) or a proton at each O, or a hydride beside each metal atom, relaxed, undid that and relaxed again, and kept any form that was over 0.04 eV lower with no O–O or metal–metal bond. A wider search can still find lower ones. A sputtered or ALD film isn't made so, and its structure may differ.", "known_errors": "At 34 sites r²SCAN's search was repeated with twice the effort and another seed. Of their 60 forms, 49 kept their energy within 0.05 eV. Seven came out lower, by up to 0.4 eV (about 30% of r²SCAN's gap), and four higher, by up to 0.75. Forms in five compositions were relaxed again in cells eight times as large, in r²SCAN at the lower cutoff and with no new search. Some bare vacancies then gave their electrons to the band, and fell by 0.4 to 1.5 eV (30% of r²SCAN's gap or more), so the small cell can hold forms that a film wouldn't. They were all three neutral ones whose filled level lay within 0.3 eV of the conduction edge, three of 13 from there to 0.7, and seven of nine at +1 within 0.6, but none of 13 deeper forms. With electrons kept at the defect, 39 levels moved by 0.05 eV (root mean square; 4% of that gap), and 81 formation energies by 0.06, but 20 others, in which more than five atoms move over 0.5 Å, by 0.18 (15%). At the same structures, 16 r²SCAN levels differed in VASP by 0.04 eV, and 40 formation energies by 0.07 (root mean squares; 3 and 5% of the gap). From each method's conduction edge, 29 levels lay on average 0.57 eV higher in r²SCAN than in the RPA with G₀W₀'s edge, and 0.40 higher in HSE06 (19 and 14% of G₀W₀'s gap). DD-PBE0's and HISS's differed from the RPA's by 2 and 5% of it (root mean squares), though their gaps are 17% wider. Those tests were made before starts that rearrange the film were added at −1. With about twice the starts, that form's energy then stayed within 0.05 eV at 11 of 16 sites, fell at two, by up to 0.7 eV (about half of r²SCAN's gap), and rose at three, by up to 0.5. In cells eight times as large, 20 forms with two electrons trapped beside one H were relaxed again too. Five of the nine whose filled level lay over r²SCAN's conduction edge or within 0.3 eV of it gave them to the band, but none of 11 deeper ones. With their electrons kept, their levels moved by 0.05 eV (root mean square; 3% of r²SCAN's gap). ", "lab_check": "We found no measured thermodynamic level or formation energy of this defect in an amorphous film, so those and their trends with composition are unchecked. In crystalline ZnO, r²SCAN makes H on an O site a shallow donor, as is observed. Five of hydrogen's harmonic wavenumbers in crystalline ZnO and In₂O₃ were 5.3% from measured ones in r²SCAN (root mean square, with the stretches' anharmonicity taken out), which just misses our bar of 5%. This defect's two were 8% low and 5% high. HSE06's gap of amorphous InGaZnO₄ is 21% under measured ones, and DD-PBE0's and HISS's are 8 to 9% over.", "cell": {"atoms": "In18 Ga36 Zn18 O99", "side_Å": 12.97, "film's_density_g/cm³": 5.66}, "site": "cell 4, site 90 (GaZn3), an O that was chosen at random, apart from its cell's others", "that_O_in_the_perfect_film": {"its_metals_(and_how_many_O_each_has)": "Zn at 1.93 Å (4 O), Zn at 1.94 Å (4 O), Zn at 2.01 Å (4 O), Ga at 2.02 Å (5 O)", "Bader_charge_e": -1.3, "electron's_potential_energy_over_the_mean_at_O_eV": 0.42, "atoms_within_3.5_Å_xyz": "O 0.00 0.00 0.00; Zn -0.78 1.72 -0.43; Zn 1.07 0.06 1.61; Zn 0.58 -1.44 -1.28; Ga -1.86 -0.76 0.22; O -1.13 -2.19 -0.82; O -2.24 0.92 1.10; O -1.46 1.20 -2.17; O 0.96 -1.81 2.25; O 0.29 1.44 2.67; O 1.39 -0.58 -2.78; O 2.95 -0.40 1.22; O 1.36 -2.94 -0.03; O -2.04 -1.91 1.68; O -3.31 -0.40 -0.96; In -0.44 -3.21 1.25"}, "cell's_gap_eV": {"r²SCAN": 1.41, "HSE06": 2.56, "DD-PBE0": 3.64, "HISS": 3.5, "HSE06, relaxed": 2.61}, "calculated_static_permittivity_in_the_correction": 12.2, "charges": [{"charge": "+1", "starting_structures": "28", "hydrogen_is": "H on metal", "hydrogen": [{"nearest_O_Å": 2.751, "its_metals": "Zn at 1.65 Å (3 O), Zn at 1.73 Å (3 O)", "Bader_charge_e": -0.42}], "from_the_chosen_site_Å": 0.82, "film's_change": {"furthest_move": "O by 2.05 Å", "move_over_0.5_Å": "6 O, 1 Zn, 1 Ga and 1 In", "bonds_broken": "1 In–O, 3 Ga–O and 1 Zn–O", "bonds_made": "2 In–O, 3 Ga–O and 3 Zn–O"}, "atoms_within_3.5_Å_xyz": "H 0.00 0.00 0.00; Zn -1.26 1.07 -0.15; Zn 0.02 -1.56 -0.76; O 0.79 -0.97 -2.45; O -1.73 -2.29 -0.27; O -2.15 0.54 -1.93; O -2.57 0.42 1.37; O -0.06 1.47 2.69; O 2.37 -0.73 1.90; O 1.23 2.87 -0.29; Zn 0.77 -0.32 3.10; O 0.67 -3.20 0.32; Ga -2.98 -1.32 0.73; O -1.69 2.85 0.36; In -0.67 0.17 -3.40", "H's_wavenumbers_cm⁻¹": [1499, 1008, 588], "formation_energy_eV": {"r²SCAN": 2.36, "HSE06": 2.54, "DD-PBE0": 3.07, "HISS": 3.38, "HSE06, relaxed": 2.59}, "of_which_the_images'_correction_in_r²SCAN_eV": 0.08, "to_add_for_a_free_energy_eV": {"note": "Those two gases can't be in equilibrium together. In H₂, water sets a far lower potential for O, which wasn't calculated."}}, {"charge": "0", "starting_structures": "10, of which 7 gave electrons to the conduction band", "hydrogen_is": "H on metal", "hydrogen": [{"nearest_O_Å": 2.723, "its_metals": "Zn at 1.77 Å (3 O), Zn at 1.81 Å (3 O), Zn at 1.95 Å (4 O)", "Bader_charge_e": -0.48}], "trapped_electrons": {"of_the_highest_filled_level": "In with 4 O has 34% (and gains 0.52 e)"}, "from_the_chosen_site_Å": 0.8, "film's_change": {"furthest_move": "O by 1.48 Å", "move_over_0.5_Å": "4 O and 1 Zn", "bonds_broken": "1 In–O", "bonds_made": "1 Ga–O and 1 Zn–O"}, "trapped_electrons'_Kohn–Sham_level_eV": {"r²SCAN": -0.39, "HSE06": -0.93, "DD-PBE0": -1.86, "HISS": -1.44, "HSE06, relaxed": -0.98}, "formation_energy_eV": {"r²SCAN": 4.69, "HSE06": 4.73, "DD-PBE0": 4.85, "HISS": 5.41, "HSE06, relaxed": 4.73}}, {"charge": "−1", "starting_structures": "112, of which 65 gave electrons to the conduction band, 5 trapped their charge elsewhere in the film and 3 went to another place or bonding", "hydrogen_is": "H on metal", "hydrogen": [{"nearest_O_Å": 2.744, "its_metals": "Zn at 1.67 Å (3 O), Zn at 1.72 Å (3 O)", "Bader_charge_e": -0.43}], "trapped_electrons": {"of_the_highest_filled_level": "In with 4 O has 24% (and gains 0.71 e), Ga with 4 O has 15% (and gains 0.48 e)", "closest_of_those_metals": "In–Ga at 2.77 Å, against 3.02 in the perfect film"}, "from_the_chosen_site_Å": 0.79, "film's_change": {"furthest_move": "O by 2.54 Å", "move_over_0.5_Å": "7 O, 1 Zn, 2 In and 1 Ga", "bonds_broken": "3 In–O and 3 Ga–O", "bonds_made": "3 In–O, 5 Ga–O and 2 Zn–O"}, "atoms_within_3.5_Å_xyz": "H 0.00 0.00 0.00; Zn -1.27 1.07 -0.12; Zn -0.02 -1.54 -0.78; O 0.79 -0.94 -2.45; O -2.58 0.31 1.33; O -2.10 0.75 -1.92; O -0.21 1.38 2.62; O -1.87 -2.12 -0.90; O 2.38 -0.66 1.96; O 0.60 -3.10 0.36; O 1.20 2.96 -0.26; Ga -2.87 -1.47 0.64; Zn 0.80 -0.31 3.20; O -1.76 2.87 0.43; In -0.65 0.28 -3.33", "H's_wavenumbers_cm⁻¹": [1475, 1031, 591], "trapped_electrons'_Kohn–Sham_level_eV": {"r²SCAN": -0.26, "HSE06": -0.85, "DD-PBE0": -1.77, "HISS": -1.34, "HSE06, relaxed": -0.94}, "formation_energy_eV": {"r²SCAN": 4.42, "HSE06": 4.27, "DD-PBE0": 3.97, "HISS": 4.67, "HSE06, relaxed": 4.23}, "of_which_the_images'_correction_in_r²SCAN_eV": 0.1, "to_add_for_a_free_energy_eV": {"note": "Those two gases can't be in equilibrium together. In H₂, water sets a far lower potential for O, which wasn't calculated."}}], "level_(+1/−1)_from_the_conduction_edge_eV": {"r²SCAN": 1.03, "HSE06": 0.86, "DD-PBE0": 0.45, "HISS": 0.64, "HSE06, relaxed": 0.82}, "stable_charge_at_the_conduction_edge,_before_any_hop": {"r²SCAN": "+1", "HSE06": "+1", "DD-PBE0": "+1", "HISS": "+1", "HSE06, relaxed": "+1"}, "those_methods_agree_on_it": true, "formation_energy_of_this_site's_vacancy_with_no_H,_before_any_settling_elsewhere,_by_charge_eV": {"+2": {"r²SCAN": 2.89, "HSE06": 3.2, "DD-PBE0": 4.16, "HISS": 4.3, "HSE06, relaxed": 3.3}, "0": {"r²SCAN": 3.58, "HSE06": 3.46, "DD-PBE0": 3.57, "HISS": 4.02, "HSE06, relaxed": 3.45}}, "energy_of_filling_it_from_H₂,_for_each_H,_with_electrons_at_the_conduction_edge_eV": {"from charge 0 to +1": {"r²SCAN": -1.22, "HSE06": -0.92, "DD-PBE0": -0.5, "HISS": -0.64, "HSE06, relaxed": -0.86}, "from charge +2 to +1": {"r²SCAN": -0.53, "HSE06": -0.66, "DD-PBE0": -1.09, "HISS": -0.91, "HSE06, relaxed": -0.71}}, "repeats": [{"method": "Exact exchange with RPA correlation in our DFT code, on r²SCAN's orbitals, with a screening cutoff of 200 eV and at the same k-point and structures. The program warns of so coarse a mesh, but in one InGaZnO₄ cell a 2×2×2 one moved a level and two barriers by under 0.01 eV (about 1% of a barrier). The gap and the edge are G₀W₀'s, on r²SCAN, with a 2×2×2 mesh and a screening cutoff of 100 eV, and the images' correction is r²SCAN's.", "cell's_gap_eV": 3.09, "level_(+1/−1)_from_the_conduction_edge_eV": 0.48}], "notes": ["At charge +1, the film doesn't go back once the defect is undone, but in r²SCAN stays 0.06 eV over where it began.", "At charge 0, in r²SCAN, the highest filled level lies over the conduction edge or within 0.6 eV of it, so in a larger cell the band may take its electrons.", "At charge −1, in r²SCAN, the highest filled level lies over the conduction edge or within 0.3 eV of it, so in a larger cell the band may take its electrons.", "At charge −1, the film doesn't go back once the defect is undone, but in r²SCAN stays 0.11 eV over where it began."], "note_on_the_runs": "A run of rough relaxations has up to four, with the time of all and the steps of the longest.", "run_times": ["rough r²SCAN relaxations of a search, in our DFT code, 12 runs (171 atoms): 77 to 352 s each on 8 vCPUs (AMD EPYC).", "relaxations with a learned potential, and not DFT, 2 runs (171 atoms): 6 to 7 s each on one shared H100.", "rough r²SCAN relaxations of a search, in our DFT code, 62 runs (171 atoms): 64 to 3,718 s each on 4 vCPUs (AMD EPYC, AMD EPYC 9755, Intel Xeon).", "r²SCAN relaxation and single point, in our DFT code, 6 runs (171 atoms): 264 to 658 s each on 8 vCPUs (AMD EPYC 9755, Intel Xeon).", "single points in HSE06, DD-PBE0, HISS, with the search for lower states, in our DFT code, 4 runs (171 atoms): 59 to 82 s each on one H100.", "HSE06 relaxation and single point, in our DFT code, 4 runs (171 atoms): 27 to 50 s each on one H100.", "r²SCAN force constants by finite differences, in our DFT code, 3 runs (171 atoms): 280 to 373 s each on 8 vCPUs (AMD EPYC, AMD EPYC 9755).", "the molecule O₂ in each method, in our DFT code (2 atoms): 88 s on one H200.", "the molecule H₂ in each method, in our DFT code (2 atoms): 43 s on one H200.", "single point with r²SCAN, then GW, in our DFT code (171 atoms): 38 s on one H200.", "single point with r²SCAN, then the RPA, in our DFT code, 2 runs (171 atoms): 100 s each on one H100.", "rough r²SCAN relaxations of a search, in our DFT code (171 atoms): 12 s on one H200.", "r²SCAN relaxation and single point, in our DFT code (171 atoms): 13 s on one H200.", "single points in HSE06, DD-PBE0, HISS, with the search for lower states, in our DFT code (171 atoms): 73 s on one H200.", "HSE06 relaxation and single point, in our DFT code (171 atoms): 22 s on one H200.", "single points in r²SCAN, HSE06, DD-PBE0, HISS, with the search for lower states, in our DFT code (171 atoms): 143 s on one H200.", "single points in HSE06, with the search for lower states, in our DFT code (171 atoms): 35 s on one H200."]}